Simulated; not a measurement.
{"formula": "MgSnO3", "space_group": "R-3", "property": "large polarons", "method": {"name": "r²SCAN, by Fröhlich's model and Feynman's solution of it, from the band masses, the Born charges and the vibrations at Γ", "program": "dft", "known_error": "In our tests on six simple semiconductors and halides, the electrons' coupling lay within 20% of the value that follows from measurements in five (listed by Devreese, arXiv:cond-mat/0004497) and was half of it in CuCl (whose measured phonon we took from memory), and holes, edges of d or f bands and compounds of Pb, Bi or Po weren't tested."}, "notes": ["Spin–orbit coupling is left out. Where an edge is made of the levels of Sn, other than s levels, it can change that carrier's mass severalfold, and the other values change with the mass.", "Masses are in electron masses, at the polar phonons' energy from each band edge, and α is the Fröhlich coupling. The model leaves out short-range forces, which can trap a carrier whatever its α.", "Here k is in the reciprocal vectors of the cell that is given.", "The remaining notes are on the crystal's structure and ground state.", "The gap in r²SCAN is typically 20 to 30% too narrow, by our tests."], "values": {"electron_frohlich_coupling": 1.36, "electron_polaron_binding_meV": 108, "electron_polaron_mass_m_e": 0.42, "hole_frohlich_coupling": 3.85, "hole_polaron_binding_meV": 317, "hole_polaron_mass_m_e": 8.1, "mean_longitudinal_polar_phonon_meV": 78}, "structure": {"cell": {"a": 5.265, "c": 14.102}, "sites": [["Mg", "6c", 0, 0, 0.1435], ["Sn", "6c", 0, 0, 0.3523], ["O", "18f", 0.0056, 0.3031, 0.2512]], "relaxed_in": "r²SCAN", "starting_structure": "a calculated one from the Materials Project"}, "ground_state": {"method": "r²SCAN", "program": "dft", "energy_above_hull_meV_per_atom": 9, "magnetic_order": "none"}, "notes_on_the_results": {"notes": ["ε∞ is 3.57 and ε₀ is 9.94, and 1/ε∞ − 1/ε₀, as a mean over directions, is 0.180. The longitudinal polar modes that screen most lie between 49 and 86 meV.", "Electrons, at Γ: the conductivity mass is 0.33, and α uses ⟨√m⟩² = 0.32. Summed over the polar modes, α is 1.36, and with a mean phonon of 78 meV the length √(ħ/2mω) is 12.3 Å. The polaron is bound by 108 meV, and its mass is 0.42.", "Holes, at a point near k = (0.37, −0.16, 0.19): the conductivity mass is 3.0, and α uses ⟨√m⟩² = 2.6. Summed over the polar modes, α is 3.85, and with a mean phonon of 78 meV the length √(ħ/2mω) is 4.4 Å. The polaron is bound by 317 meV, and its mass is 8.1. With the band's anisotropy, the coupling adds to the polaron's mass, to first order, as α = 4.34 would in a round band. By direction and band, the masses run from about 1.1 to 5.6 or more, so one mass stands for them only roughly. So heavy a carrier, with so short a length, may really be a small polaron, which this model doesn't describe. The band is no ellipsoid, and by a rough estimate its warping could change the polaron's mass by a tenth to a fifth. Another valley at the zone-boundary point k = (0, 0, 1.5), 0.10 eV further from the gap, is left out.", "Each band within 0.12 eV of an edge is calculated out to 0.4 Å⁻¹ from it, and interpolated smoothly between the calculated directions. The conductivity mass is from the carriers' mean squared speed in those bands, by Boltzmann's weights. Their kT is set to two fifths of the phonons' energy, so that a parabolic band's current would be carried at that energy.", "For the coupling and the range of masses, a band is taken as a parabola in each direction, which understates α and the polaron's mass where it flattens further out. Where it doesn't reach the phonons' energy, the parabola is fitted where it comes nearest to that, and is rough. In the coupling, a split-off band counts by its Boltzmann factor at 300 K, or is left out if it's over 0.04 eV away and flat in some direction. A polaron's mass is the conductivity mass times the factor that Feynman's whole solution gives for the ellipsoid that best fits its band."]}, "run_times": {"this_property": ["r²SCAN DFPT Γ-point phonons, permittivity and Born charges with their ground state (10 atoms, 98 k-points, further k-points of its own for the field's response): 9 s on 16 vCPUs (AMD EPYC).", "r²SCAN single point with band energies, 12 runs (10 atoms, 98 k-points): from 5 s to 19 s (both of those: bands at 15 k-points) on 4 vCPUs, summing to 2.0 min.", "r²SCAN single point with band energies (10 atoms, 98 k-points, bands at 393 k-points): 12 s on 16 vCPUs (AMD EPYC).", "Together these used 13 vCPU-minutes."]}}